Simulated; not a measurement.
{"formula": "NiTe2", "space_group": "P-3m1", "property": "sound speeds, the Debye temperature, and rough estimates of the thermal conductivity", "method": {"name": "Christoffel's equation for sound, starting from the crystal as relaxed in vdW-DF3-opt2", "program": "VASP 6.6.1", "run_in": "vdW-DF3-opt2", "by_quantity": ["Debye temperature, longitudinal speed of sound, transverse speed of sound: vdW-DF3-opt2, from the elastic constants"], "in_general": "The elastic constants, from strained cells in the ground state's own method, give the speeds and the Debye temperature. Cahill's model gives the conductivity of a glass, and Slack's formula a rough one for the crystal, with no scattering calculated and the anharmonicity guessed from Poisson's ratio. In our test on 51 measured crystals, with r²SCAN's elastic constants, Slack's was typically off by a factor of 2.6, either way. The ground state's own program gives the stresses. Our own scripts fit the elastic constants to them, and apply the published formulas."}, "values": {"longitudinal_sound_speed_of_a_polycrystal_in_km/s": 3.61, "shear_sound_speed_of_a_polycrystal_in_km/s": 1.96, "Debye_mean_of_the_sound_speeds_in_km/s": 2.13, "highest_sound_speed_in_any_direction_in_km/s": 4.19, "lowest_sound_speed_in_any_direction_in_km/s": 1.57, "acoustic_impedance_of_a_polycrystal_in_MRayl": 27.8, "Debye_temperature_from_the_elastic_constants_in_K": 225, "least_lattice_thermal_conductivity_at_300_K_by_Cahill's_model_in_W/(m_K)": 0.5, "lattice_thermal_conductivity_at_300_K_by_Slack's_formula_in_W/(m_K)": null}, "structure": {"cell": {"a": 3.864, "c": 5.225}, "sites": [["Ni", "1a", 0, 0, 0], ["Te", "2d", "1/3", "2/3", 0.2516]], "relaxed_in": "vdW-DF3-opt2", "starting_structure": "a measured one from the Crystallography Open Database"}, "notes_on_the_results": {"notes": ["Sound, from the elastic constants by VASP's vdW-DF3-opt2: in a polycrystal 3.61 km/s lengthwise and 1.96 in shear, from a bulk modulus of 61.0 GPa, a shear modulus of 29.6 GPa and a density of 7.71 g/cm³. Its acoustic impedance is 27.8 MRayl.", "The three waves' speeds in km/s are 4.13, 2.48 and 1.57 along a; 3.05, 1.75 and 1.75 along c. Over all directions they range from 1.57 to 4.19.", "Debye temperature: 225 K, from a mean speed of 2.13 km/s, which is over the single crystal's directions and weights the slowest waves most.", "Cahill's model gives 0.50 W/(m K) at 300 K for the conductivity that its lattice would have as a glass, which is roughly the least that it could have.", "In vdW-DF3-opt2 it is a metal, whose electrons carry and scatter heat, so Slack's estimate is left out."]}, "run_times": {"this_calculation": ["The learned potential PET-OMat, finite-difference Hessian to precondition DFT's relaxation, 4 runs (3 atoms): 8 to 11 s each on 4 vCPUs (Intel Xeon), summing to 37 s.", "VASP, vdW-DF3-opt2 relaxation in a fixed cell for the elastic constants, 4 runs (3 atoms, 5,054 k-points): from 6.5 min (3 steps) to 13 min (4 steps) on 16 vCPUs, summing to 34 min.", "Together these used 9.0 vCPU-hours."]}}